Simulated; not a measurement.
{"formula": "Sr2YSbO6", "space_group": "P2_1/c", "property": "point defect", "of": {"defect": "Li on Sr's site"}, "method": {"name": "DD-RSH-CAM supercell at one k-point, with the atoms held where r²SCAN left them after a search in PBEsol, and corrected for its size", "program": "VASP 6.6.1, with our DFT code for the band gap and the permittivities, and pydefect 0.10.1 for the correction", "known_error": "Four deep acceptors' levels were 0.4 to 1.2 eV deeper than measured."}, "notes": ["Charges from +1 to −1 were calculated, in a supercell of 80 atoms whose images lie 11.6 Å apart. There, at one mean-value k-point, away from Γ, VASP relaxed nine defect structures with PBEsol, and then, with r²SCAN, the best at each charge that the defect held. A relaxation stops, often at its first step in the second functional, once it is predicted to gain under 4 meV more in the first or 8 meV in the second, and that gain is counted. One that runs out of steps may have up to 50 meV left. The size correction (after Kumagai and Oba) uses a static permittivity of 15.4 to 17.5 by axis.", "VASP then ran DD-RSH-CAM on three of the defect's structures and on the perfect cell, with the atoms held. Those are the states that were stable in r²SCAN or might become so, and the hybrid hasn't tested any other charge. The valence-band top is the perfect cell's highest level, moved by r²SCAN's step from its k-point to the true top, and the gap of 7.3 eV is DD-RSH-CAM's by our DFT code. These values leave out spin–orbit coupling, which hardly changes the ground state's gap. DD-RSH-CAM's share of exact exchange falls from 100% at short range to 27% at long range, which is the inverse of the crystal's electronic permittivity, and is half way between at 0.3 Å.", "This Li has no valence electron left to give once the defect's charge is −1, so at +1 the further holes are on the host's atoms. Only the nearest neighbours are listed, so longer bonds may be left out.", "The remaining notes are on the crystal's structure and ground state.", "The gap in r²SCAN is typically 20 to 30% too narrow, by our tests."], "caution": "Some of these results are doubtful; see the notes after them.", "values": {"host_band_gap_eV": 7.33, "stable_charges": [1, 0, -1], "transition_levels": [{"charges": "+1/0", "above_valence_band_eV": 1.57, "below_conduction_band_eV": 5.76}, {"charges": "0/-1", "above_valence_band_eV": 2.0, "below_conduction_band_eV": 5.32}]}, "structure": {"cell": {"a": 5.814, "b": 5.865, "c": 10.07, "beta": 125.03}, "sites": [["Sr", "4e", 0.2583, 0.0328, 0.7505], ["Y", "2a", 0, 0, 0], ["Sb", "2d", 0.5, 0, 0.5], ["O", "4e", 0.1893, 0.0201, 0.2651], ["O", "4e", 0.2683, 0.7008, 0.039], ["O", "4e", 0.3438, 0.228, 0.0414]], "relaxed_in": "r²SCAN", "starting_structure": "a calculated one from the Materials Project"}, "ground_state": {"method": "r²SCAN", "program": "our DFT code", "energy_above_hull_meV_per_atom": 0, "magnetic_order": "none"}, "notes_on_the_results": {"notes": ["As the Fermi level rises through the gap, the defect's charge goes from +1 to 0, then −1. (+1/0) lies 1.57 eV above the valence-band top and 5.76 eV below the conduction-band bottom. (0/−1) lies 2.00 eV above the valence-band top and 5.32 eV below the conduction-band bottom.", "Counting from the valence-band top, the study from r²SCAN's energies, in HSE06's gap of 5.8 eV, has (+1/0) unsettled at 0.09 eV; (0/−1) at 1.08 eV. That puts (0/−1) 4.69 eV below HSE06's conduction-band bottom. That study's energy at a charge of 0 isn't plain r²SCAN's, whose self-interaction tends to spread a carrier. The trapped hole's energy is taken from its orbital, as calculated in the same structure without that carrier.", "At a charge of −1, it has 4 O at 2.11 to 2.28 Å, where Sr had 8 O at 2.53 to 2.93 Å (of which 5 O are now 3.46 to 3.77 Å away), and lies 1.0 Å off the site. At a charge of 0, with one unpaired electron and 81% of the atoms' spin on one O, it has 4 O at 2.11 to 2.31 Å, where Sr had 8 O at 2.53 to 2.93 Å (of which 5 O are now 3.48 to 3.71 Å away), and lies 1.0 Å off the site. At a charge of +1, it has 4 O at 2.01 to 2.94 Å, where Sr had 8 O at 2.53 to 2.93 Å (of which 4 O are now 3.28 to 3.71 Å away), and lies 0.8 Å off the site, and one O atom has moved 1.0 Å towards the defect's site, and two O have formed a bond of 1.54 Å.", "At a charge of 0, DD-RSH-CAM leaves a force of 1.5 eV/Å, net of any in the perfect cell, on an atom, so that state might gain up to some tenths of an eV by relaxing. With self-interaction taken out, the study in r²SCAN traps a hole 1.08 eV from the valence-band top, at a charge of 0. Methods can differ by half an eV or more on such a carrier, even on one structure.", "In the study in r²SCAN, the last hole at a charge of +1 is bound hardly more deeply, if at all, than one that traps itself in the perfect crystal, which gains 0.66 eV with its self-interaction avoided. So it may belong or pass to the host, and that charge may not be stable. In our tests on nine oxides of Zn, Cd or main-group metals, DD-RSH-CAM's gap was always wider than the measured one, by 0.7 eV on average. So this gap may be too wide, and levels may lie nearer one edge or both than is given.", "The remaining notes are on the crystal's structure and ground state.", "Learned potentials relaxed some other structures of this formula and put them higher, and DFT didn't calculate them, so one may still be lower."]}, "run_times": {"this_property": ["Our DFT code, r²SCAN DFPT permittivity and Born charges with their ground state (20 atoms, 36 k-points, further k-points of its own for the field's response): 15 s on 16 vCPUs (AMD EPYC).", "Our DFT code, RPA@r²SCAN dielectric matrix at one q-point with its ground state (20 atoms, 2 k-points, 1,173 empty bands, 150 eV screening cutoff): 29 s on 16 vCPUs (AMD EPYC).", "Our DFT code, DD-RSH-CAM single point (20 atoms, 24 k-points): 68 s on 16 vCPUs (AMD EPYC).", "Our DFT code, DD-RSH-CAM's screened stand-in single point with band energies (20 atoms, 24 k-points, bands at 4 k-points): 1.8 min on 16 vCPUs (AMD EPYC).", "Our DFT code, r²SCAN single point (20 atoms, 36 k-points): 12 s on 4 vCPUs (AMD EPYC).", "Our DFT code, HSE06 single point with band energies (20 atoms, 24 k-points, bands at 4 k-points): 97 s on 16 vCPUs (AMD EPYC).", "Our DFT code, r²SCAN single point with band energies (20 atoms, 64 k-points, bands at 4 k-points): 16 s on 4 vCPUs (AMD EPYC).", "Our DFT code, r²SCAN DFPT Γ-point phonons, permittivity and Born charges with their ground state (20 atoms, 36 k-points, further k-points of its own for the field's response): 40 s on 16 vCPUs (AMD EPYC).", "pydefect, finite-size charge corrections, 19 runs: 2 to 4 s each on 4 vCPUs, summing to 56 s.", "Its runs, timed or not, include those on the perfect crystal, and the semilocal search for the defect's structures."]}}